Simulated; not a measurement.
{"material": "LaCu₂ on ZnO(10-10)", "family": "contacts to zinc oxide and gallium oxide", "design": {"semiconductor": "ZnO", "face": "(10-10)", "contact": "LaCu2"}, "name": "LaCu₂ on ZnO(10-10)", "semiconductor": "ZnO", "semiconductor_face": "(10-10)", "contact": "LaCu2", "contact_structure": "relaxed from COD 1524225", "contact_space_group": "P6/mmm", "spin": "none, so any magnetic order is left out", "terminating_element": null, "segregated_element": null, "method": "Periodic cells of alternating semiconductor and contact, each with two interfaces and its own orientation of the contact, which takes the strain. The learned potential PET-MAD chose each cell's endings and arrangement. Our DFT code then relaxed all but the semiconductor's middle in r²SCAN (PAW, 480 eV). A barrier joins r²SCAN's Fermi level to the bulk's HSE06 band edges through the electrostatic potential in that middle, with spin–orbit coupling in the valence edge. It and the interface energy are means of the cell's two interfaces. The interface energy is against the bulk semiconductor and the strained contact, whose strain energy is the learned potential's, at the chemical potentials given, and against the pure element for any added atoms. A relaxation has settled once its forces are under 0.12 eV/Å and the next step promises under 0.03 eV, or once they are under 0.35 eV/Å and two steps have gained under 0.03 eV.", "check_against_measurements": {"summary": "This method failed its comparison with measurements on such contacts. Against published electron barriers of 28 contacts on ZnO and β-Ga₂O₃, it was 0.57 eV off (root mean square), and 0.28 eV too low on average. The difference between two contacts was 0.75 eV off, which is worse than the 0.25 eV of predicting none, as it makes barriers vary with the metal far more than measured ones do. Compounds and interface energies are unchecked. That comparison came before the search was made to favour stoichiometric faces, and a rerun of most of its cases was still worse than predicting none. The calculated gaps of ZnO and β-Ga₂O₃ are only 2.50 and 4.19 eV, against a measured 3.35 (as quoted in Allen's thesis, University of Canterbury, 2008) and 4.88 (as quoted by Mock et al., Physical Review B 96, 245205, 2017), so hole barriers are probably too low. So these values are this method's, and aren't known to be a real contact's.", "properties": {}}, "notes": ["every interface is clean and at 0 K; the search lets the outer 3 to 4 Å of each crystal mix, which for a reactive metal can take up most or all of the contact, as that may be only 11 Å thick", "the search is short and can miss the lowest arrangement, and the barriers have no image lowering or band bending", "the k-mesh is shifted to leave out the zone's centre, so states at a band's very edge aren't sampled; a negative barrier means that the Fermi level lies in the band, and its size is rough", "VASP supplied the band edges' small steps from the k-mesh to the true extrema, and the spin–orbit shift"], "caution": "Some of these results are doubtful; see the notes after them.", "electron_barrier_eV": -0.44, "hole_barrier_eV": 2.94, "hse06_band_gap_eV": 2.5, "interface_energy_J_per_m2": -3.03, "values_are": "means over the cells", "cells_without_a_result": 0, "barrier_standard_error_eV": 0.54, "barrier_standard_error_is": "from the difference between a cell's two interfaces", "chemical_potentials_against_the_elements_eV": {"Zn": -1.64, "O": -1.64, "La": -0.3, "Cu": -0.15}, "cells": [{"contact_face": "(10-11)", "contact_strains_percent": [0.4, -2.6], "area_angstrom2": 67.7, "formula": "Cu27La17O65Zn59", "electron_barrier_eV": -0.44, "hole_barrier_eV": 2.94, "interface_energy_J_per_m2": -3.03, "rough_electron_barriers_at_the_semiconductors_upper_and_lower_faces_from_the_field_in_its_middle_eV": [0.1, -0.98], "k_mesh": [4, 4, 1], "largest_force_eV_per_angstrom": 0.081, "relaxation_settled": true, "thickest_mixed_layer_angstrom": 3.3, "contact_atoms": 44, "contact_atoms_over_3.6_angstrom_from_the_semiconductors": 18, "structure_from_the_learned_potential": {"lattice_angstrom": [[6.478, 5.226, 0.0], [-6.478, 5.226, 0.0], [0.859, 4.452, 35.363]], "species": ["Cu", "Cu", "Cu", "La", "La", "La", "Cu", "Cu", "Cu", "Cu", "Cu", "Cu", "Zn", "Zn", "Zn", "La", "La", "La", "O", "O", "O", "O", "La", "O", "O", "Zn", "Zn", "O", "La", "Zn", "O", "O", "Zn", "O", "Zn", "O", "Zn", "O", "O", "O", "O", "Zn", "Zn", "Zn", "Zn", "Zn", "O", "Zn", "O", "Zn", "O", "Zn", "O", "Zn", "O", "Zn", "O", "Zn", "O", "Zn", "O", "Zn", "O", "Zn", "O", "Zn", "O", "Zn", "O", "Zn", "O", "Zn", "O", "Zn", "O", "Zn", "O", "Zn", "O", "Zn", "O", "Zn", "O", "Zn", "O", "Zn", "O", "Zn", "O", "Zn", "O", "Zn", "O", "Zn", "O", "Zn", "O", "Zn", "O", "Zn", "O", "Zn", "O", "Zn", "O", "Zn", "O", "Zn", "O", "Zn", "Zn", "Zn", "Zn", "O", "O", "O", "O", "O", "O", "Zn", "O", "Zn", "Zn", "Zn", "O", "Zn", "Zn", "Zn", "O", "O", "Zn", "O", "O", "O", "O", "O", "Zn", "O", "La", "La", "La", "Cu", "O", "O", "La", "Cu", "Zn", "Cu", "Cu", "Cu", "Cu", "Cu", "Cu", "La", "La", "Cu", "Cu", "Cu", "Cu", "Cu", "Cu", "Cu", "La", "La", "La", "Cu", "Cu", "Cu"], "cartesian_positions_angstrom": [[-3.186, 5.73, -15.847], [5.393, 5.716, -15.801], [1.1, 5.358, -15.207], [-1.12, 3.354, -14.928], [3.374, 3.244, -14.881], [1.003, 8.566, -15.088], [1.086, 1.09, -14.56], [3.265, 6.376, -14.296], [-1.153, 6.278, -14.264], [-3.402, 5.221, -13.536], [5.515, 5.35, -13.422], [0.979, 6.391, -13.033], [-0.659, 8.276, -12.472], [-1.639, 2.106, -12.224], [2.556, 8.272, -12.362], [3.072, 4.919, -11.548], [-1.454, 5.287, -11.141], [-5.244, 6.186, -11.097], [-0.512, 3.07, -10.751], [-1.185, 7.683, -10.527], [2.25, 3.026, -10.472], [-3.256, 5.645, -9.594], [0.92, 7.616, -9.528], [2.871, 5.812, -9.39], [-0.052, 0.284, -9.38], [0.852, 3.75, -9.387], [-2.734, 7.591, -9.327], [0.033, 5.51, -9.257], [-1.74, 1.923, -9.135], [-3.278, 5.128, -7.66], [-0.004, 3.145, -7.584], [-3.215, 3.124, -7.55], [3.111, 5.064, -7.508], [3.284, 3.112, -7.572], [0.028, 10.288, -7.464], [0.074, 8.311, -7.444], [-0.079, 5.179, -7.284], [4.811, 5.858, -6.7], [-4.843, 5.753, -6.604], [-1.736, 5.789, -6.563], [1.603, 5.792, -6.509], [1.634, 2.494, -6.582], [-1.597, 7.77, -6.52], [1.71, 7.774, -6.427], [-1.633, 2.63, -6.372], [1.621, 5.174, -4.602], [1.616, 3.199, -4.753], [-1.634, 5.276, -4.632], [-1.612, 3.291, -4.627], [4.858, 5.237, -4.679], [-1.619, 8.486, -4.716], [-4.85, 5.246, -4.662], [1.629, 8.488, -4.656], [0.0, 2.62, -3.74], [0.0, 0.64, -3.74], [-3.239, 2.62, -3.74], [3.239, 5.866, -3.74], [3.239, 2.62, -3.74], [-3.239, 5.866, -3.74], [0.0, 7.846, -3.74], [0.0, 5.866, -3.74], [3.239, 5.233, -1.87], [3.239, 3.253, -1.87], [0.0, 5.233, -1.87], [0.0, 3.253, -1.87], [0.0, 0.008, -1.87], [0.0, 8.479, -1.87], [-3.239, 5.233, -1.87], [-3.239, 3.253, -1.87], [1.619, 2.62, -0.935], [-4.858, 5.866, -0.935], [-1.619, 2.62, -0.935], [4.858, 5.866, -0.935], [-1.619, 7.846, -0.935], [-1.619, 5.866, -0.935], [1.619, 7.846, -0.935], [1.619, 5.866, -0.935], [4.858, 5.233, 0.935], [-1.619, 8.479, 0.935], [1.619, 5.233, 0.935], [1.619, 3.253, 0.935], [-4.858, 5.233, 0.935], [1.619, 8.479, 0.935], [-1.619, 5.233, 0.935], [-1.619, 3.253, 0.935], [3.239, 2.62, 1.87], [-3.239, 5.866, 1.87], [0.0, 2.62, 1.87], [0.0, 0.64, 1.87], [0.0, 7.846, 1.87], [0.0, 5.866, 1.87], [-3.239, 2.62, 1.87], [3.239, 5.866, 1.87], [0.0, 0.008, 3.74], [0.0, 8.479, 3.74], [3.239, 5.233, 3.74], [3.239, 3.253, 3.74], [-3.239, 5.233, 3.74], [-3.239, 3.253, 3.74], [0.0, 5.233, 3.74], [0.0, 3.253, 3.74], [-1.622, 7.841, 4.657], [-1.615, 5.86, 4.677], [1.612, 2.629, 4.676], [-4.866, 5.877, 4.65], [1.626, 7.846, 4.65], [1.623, 5.867, 4.66], [-1.617, 2.633, 4.689], [4.859, 5.873, 4.675], [1.643, 5.187, 6.476], [-4.923, 5.216, 6.472], [-1.596, 5.19, 6.515], [4.876, 5.23, 6.508], [1.646, 8.468, 6.533], [-1.615, 8.47, 6.556], [1.579, 3.218, 6.585], [-1.614, 3.214, 6.602], [0.044, 5.825, 7.43], [-3.266, 5.848, 7.338], [3.233, 7.825, 7.518], [3.244, 5.835, 7.46], [0.025, 7.8, 7.398], [-0.018, 2.637, 7.616], [-3.246, 7.819, 7.445], [-0.015, 0.636, 7.518], [0.196, 5.284, 9.269], [-3.439, 5.231, 9.11], [3.242, 5.047, 9.198], [-3.3, 3.206, 9.41], [0.169, 8.3, 9.302], [-0.054, 10.312, 9.282], [-0.07, 3.308, 9.519], [3.144, 3.056, 9.373], [-1.656, 5.726, 10.011], [1.801, 5.701, 10.425], [4.828, 5.234, 10.421], [1.66, 7.743, 10.506], [-4.94, 5.627, 10.304], [-1.487, 7.886, 10.847], [-1.843, 3.774, 11.138], [1.515, 2.562, 11.062], [-5.202, 4.534, 11.978], [3.328, 3.568, 12.512], [-0.431, 2.503, 12.476], [3.571, 5.771, 12.244], [0.451, 7.786, 13.081], [-3.466, 5.677, 13.186], [-0.833, 5.854, 13.426], [-3.92, 3.277, 13.654], [-0.217, 9.924, 14.25], [0.695, 8.026, 15.616], [1.727, 6.06, 14.547], [-2.261, 4.564, 14.902], [-0.213, 2.564, 14.692], [-2.463, 8.063, 14.679], [-4.572, 5.249, 15.367], [-0.356, 5.688, 15.724], [4.187, 5.749, 15.358], [3.088, 7.885, 15.88], [-0.308, 7.118, 17.643], [4.258, 6.962, 17.698], [-4.533, 7.261, 16.952], [1.962, 5.151, 17.465], [-0.067, 10.24, 17.603], [-2.545, 5.08, 17.803], [1.984, 8.069, 18.258], [-0.142, 2.97, 18.004], [-2.47, 8.177, 18.029]]}, "structure_relaxed_in_r2scan": {"lattice_angstrom": [[6.478, 5.226, 0.0], [-6.478, 5.226, 0.0], [0.824, 4.458, 35.476]], "species": ["Cu", "Cu", "Cu", "La", "La", "La", "Cu", "Cu", "Cu", "Cu", "Cu", "Cu", "Zn", "Zn", "Zn", "La", "La", "La", "O", "O", "O", "O", "La", "O", "O", "Zn", "Zn", "O", "La", "Zn", "O", "O", "Zn", "O", "Zn", "O", "Zn", "O", "O", "O", "O", "Zn", "Zn", "Zn", "Zn", "Zn", "O", "Zn", "O", "Zn", "O", "Zn", "O", "Zn", "O", "Zn", "O", "Zn", "O", "Zn", "O", "Zn", "O", "Zn", "O", "Zn", "O", "Zn", "O", "Zn", "O", "Zn", "O", "Zn", "O", "Zn", "O", "Zn", "O", "Zn", "O", "Zn", "O", "Zn", "O", "Zn", "O", "Zn", "O", "Zn", "O", "Zn", "O", "Zn", "O", "Zn", "O", "Zn", "O", "Zn", "O", "Zn", "O", "Zn", "O", "Zn", "O", "Zn", "O", "Zn", "Zn", "Zn", "Zn", "O", "O", "O", "O", "O", "O", "Zn", "O", "Zn", "Zn", "Zn", "O", "Zn", "Zn", "Zn", "O", "O", "Zn", "O", "O", "O", "O", "O", "Zn", "O", "La", "La", "La", "Cu", "O", "O", "La", "Cu", "Zn", "Cu", "Cu", "Cu", "Cu", "Cu", "Cu", "La", "La", "Cu", "Cu", "Cu", "Cu", "Cu", "Cu", "Cu", "La", "La", "La", "Cu", "Cu", "Cu"], "cartesian_positions_angstrom": [[-3.161, 5.711, -15.858], [5.387, 5.699, -15.809], [1.142, 5.334, -15.27], [-1.096, 3.364, -14.973], [3.417, 3.282, -14.923], [0.989, 8.565, -15.146], [1.1, 1.06, -14.638], [3.267, 6.382, -14.347], [-1.176, 6.268, -14.247], [-3.401, 5.208, -13.555], [5.524, 5.377, -13.426], [0.975, 6.425, -13.117], [-0.649, 8.29, -12.487], [-1.796, 2.138, -12.263], [2.455, 8.351, -12.306], [3.034, 4.901, -11.576], [-1.494, 5.284, -11.113], [-5.276, 6.221, -11.121], [-0.506, 3.049, -10.756], [-1.199, 7.7, -10.544], [2.251, 3.038, -10.46], [-3.252, 5.683, -9.573], [0.882, 7.653, -9.531], [2.896, 5.751, -9.398], [-0.041, 0.265, -9.402], [0.837, 3.758, -9.396], [-2.741, 7.612, -9.329], [0.034, 5.515, -9.268], [-1.752, 1.903, -9.167], [-3.274, 5.13, -7.668], [0.011, 3.161, -7.587], [-3.202, 3.13, -7.56], [3.114, 5.066, -7.515], [3.292, 3.118, -7.569], [0.033, 10.303, -7.481], [0.087, 8.328, -7.427], [-0.075, 5.186, -7.295], [4.816, 5.858, -6.7], [-4.837, 5.757, -6.605], [-1.735, 5.798, -6.563], [1.606, 5.802, -6.513], [1.639, 2.496, -6.588], [-1.592, 7.778, -6.516], [1.73, 7.784, -6.427], [-1.62, 2.632, -6.384], [1.622, 5.176, -4.618], [1.619, 3.199, -4.747], [-1.635, 5.274, -4.644], [-1.613, 3.289, -4.628], [4.857, 5.238, -4.698], [-1.618, 8.486, -4.701], [-4.851, 5.248, -4.675], [1.63, 8.491, -4.647], [0.0, 2.62, -3.74], [0.0, 0.64, -3.74], [-3.239, 2.62, -3.74], [3.239, 5.866, -3.74], [3.239, 2.62, -3.74], [-3.239, 5.866, -3.74], [0.0, 7.846, -3.74], [0.0, 5.866, -3.74], [3.239, 5.233, -1.87], [3.239, 3.253, -1.87], [0.0, 5.233, -1.87], [0.0, 3.253, -1.87], [0.0, 0.008, -1.87], [0.0, 8.479, -1.87], [-3.239, 5.233, -1.87], [-3.239, 3.253, -1.87], [1.619, 2.62, -0.935], [-4.858, 5.866, -0.935], [-1.619, 2.62, -0.935], [4.858, 5.866, -0.935], [-1.619, 7.846, -0.935], [-1.619, 5.866, -0.935], [1.619, 7.846, -0.935], [1.619, 5.866, -0.935], [4.858, 5.233, 0.935], [-1.619, 8.479, 0.935], [1.619, 5.233, 0.935], [1.619, 3.253, 0.935], [-4.858, 5.233, 0.935], [1.619, 8.479, 0.935], [-1.619, 5.233, 0.935], [-1.619, 3.253, 0.935], [3.239, 2.62, 1.87], [-3.239, 5.866, 1.87], [0.0, 2.62, 1.87], [0.0, 0.64, 1.87], [0.0, 7.846, 1.87], [0.0, 5.866, 1.87], [-3.239, 2.62, 1.87], [3.239, 5.866, 1.87], [0.0, 0.008, 3.74], [0.0, 8.479, 3.74], [3.239, 5.233, 3.74], [3.239, 3.253, 3.74], [-3.239, 5.233, 3.74], [-3.239, 3.253, 3.74], [0.0, 5.233, 3.74], [0.0, 3.253, 3.74], [-1.621, 7.84, 4.665], [-1.615, 5.86, 4.676], [1.611, 2.626, 4.679], [-4.867, 5.875, 4.649], [1.626, 7.843, 4.653], [1.623, 5.865, 4.656], [-1.617, 2.631, 4.694], [4.86, 5.872, 4.673], [1.638, 5.186, 6.48], [-4.926, 5.214, 6.479], [-1.601, 5.187, 6.524], [4.877, 5.232, 6.517], [1.642, 8.468, 6.524], [-1.621, 8.472, 6.554], [1.573, 3.218, 6.575], [-1.619, 3.213, 6.598], [0.038, 5.826, 7.423], [-3.273, 5.85, 7.334], [3.226, 7.822, 7.532], [3.24, 5.836, 7.446], [0.023, 7.799, 7.408], [-0.024, 2.639, 7.628], [-3.254, 7.82, 7.456], [-0.012, 0.64, 7.518], [0.187, 5.303, 9.281], [-3.433, 5.24, 9.12], [3.224, 5.068, 9.204], [-3.316, 3.23, 9.392], [0.162, 8.326, 9.286], [-0.047, 10.33, 9.308], [-0.075, 3.329, 9.5], [3.121, 3.082, 9.354], [-1.66, 5.738, 9.983], [1.784, 5.736, 10.392], [4.812, 5.263, 10.393], [1.644, 7.777, 10.525], [-4.928, 5.637, 10.306], [-1.501, 7.893, 10.823], [-1.858, 3.767, 11.135], [1.483, 2.57, 11.061], [-5.183, 4.528, 12.023], [3.289, 3.54, 12.501], [-0.487, 2.456, 12.462], [3.594, 5.76, 12.256], [0.459, 7.776, 13.083], [-3.418, 5.638, 13.199], [-0.793, 5.818, 13.415], [-3.918, 3.256, 13.701], [-0.201, 9.893, 14.24], [0.73, 8.048, 15.652], [1.743, 6.054, 14.57], [-2.218, 4.542, 14.913], [-0.158, 2.522, 14.677], [-2.437, 8.039, 14.667], [-4.556, 5.242, 15.37], [-0.333, 5.722, 15.72], [4.179, 5.766, 15.389], [3.08, 7.901, 15.936], [-0.332, 7.152, 17.65], [4.254, 6.991, 17.732], [-4.535, 7.277, 17.023], [1.933, 5.143, 17.534], [-0.081, 10.248, 17.637], [-2.555, 5.09, 17.796], [1.96, 8.096, 18.28], [-0.165, 2.989, 18.061], [-2.473, 8.211, 18.079]]}}], "notes_on_the_results": {"known_limit": "This design's search didn't favour stoichiometric faces.", "notes": ["in cell 1 one or more of the contact's atoms have at least four O neighbours, as in their oxide, which the mixed layer's thickness can miss; the barrier is that of this reacted interface", "in cell 1 the two interfaces together hold much more O than the semiconductor's formula gives, as the search could add and remove atoms; a real contact with less O to draw on could have another barrier", "the chemical potentials given are in the middle of the range that the two crystals allow; the search could add or remove atoms at those, as if from a reservoir, and the interface energy includes what that gained; had the two crystals been their only source, with pure elements left over, the same cells would give about −1.7 J/m², or less if those elements reacted in turn", "at electron barriers under 0.37 eV the Fermi level is inside r²SCAN's own conduction band, whose electrons may hold the barrier up", "in its cell the two crystals have mixed, so the interface isn't abrupt: the barrier there is that of the mixed layer found, and not of the contact's own crystal and face, and the interface energy includes the heat of that reaction, as far as this thin cell and short search let it go"]}, "run_times": ["structure search with the learned potential PET-MAD (168 atoms): 668 s on 16 vCPUs (AMD EPYC).", "r²SCAN relaxation in our DFT code (168 atoms): 119 s on 16 vCPUs (AMD EPYC).", "r²SCAN single point in our DFT code (168 atoms): 1,191 s on 16 vCPUs (AMD EPYC)."]}